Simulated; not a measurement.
{"formula": "AgSH", "space_group": "Aem2", "property": "lattice thermal conductivity", "of": {"temperature_K": 600}, "method": {"name": "the phonons' Boltzmann equation with three-phonon, four-phonon and isotope scattering, and wave-like tunnelling between branches, on forces from r²SCAN+rVV10", "program": "The DFT code, phono3py 4.13 and FourPhonon 1.3, with our own scripts for the force constants", "known_error": "In our tests near 300 K, some in PBEsol, crystals that were too anharmonic for this method or had imaginary modes came out at 0.3 to 4 times the measured value."}, "notes": ["The crystal is taken as perfectly ordered, and any mixing of its elements on one kind of site, as in a solid solution, would usually lower the conductivity, and greatly if their masses differ widely.", "Wavevectors q are in the reciprocal axes of the conventional cell.", "The remaining notes are on the crystal's structure and ground state.", "r²SCAN+rVV10 puts Cu's and Ag's filled d levels too high, so such a compound's gap is typically 0.6 to 1.1 eV too narrow, and can close."], "caution": "Some of these results are doubtful; see the notes after them.", "values": {"conductivity_W_per_m_K": null}, "structure": {"cell": {"a": 5.887, "b": 6.213, "c": 5.946}, "sites": [["Ag", "4a", 0, 0, 0], ["H", "4c", 0.3826, 0.25, 0.1903], ["S", "4c", 0.3055, 0.25, 0.9757]], "relaxed_in": "r²SCAN+rVV10", "starting_structure": "a calculated one from the Open Quantum Materials Database"}, "ground_state": {"method": "r²SCAN+rVV10", "program": "dft", "energy_above_hull_meV_per_atom": 24, "magnetic_order": "none"}, "notes_on_the_results": {"notes": ["The conductivity isn't settled, since in displacements as large as thermal motion's at 600 K the cubic forces are 37.0% of the harmonic ones, and we trust force constants of the lattice at rest only up to 30%. The fitted force constants give no imaginary phonon.", "Its phonons' widths are on average 43.8% of their frequencies, counting none as over 100%, where we trust this perturbation theory only up to 8%. Without four-phonon scattering, whose calculated rates are unsure once they are so high, the mean width would be 9.8%. Much of the heat would pass by tunnelling between modes, which this method overestimates in a crystal of weakly bound layers, chains or molecules. The solution itself came to 1.92 W/(m K), as a mean over directions. That and the figures below may be far off, and count as no values. In our tests, crystals that were too anharmonic mostly came out at 0.4 to 0.9 times their measured conductivities, but CuI at 4 times. The force constants were fitted to the forces in 244 randomly displaced supercells, with Born charges found by perturbation theory with r²SCAN.", "By direction, the solution came to 1.01 W/(m K) along a, 0.49 along b and 4.25 along c. The lowest isn't settled, since much of it is tunnelling between modes, which this method overestimates across weakly bound layers or chains.", "The heat capacity is 1.96 MJ/(m³ K). In displacements as large as classical thermal motion's, the cubic forces are 37% of the harmonic ones. The strongest bonds set that figure, which says little of a loosely held atom. Over all the modes, most of which carry little heat, the phonons' widths are on average 43.8% of their frequencies, and would be 9.8% without four-phonon scattering. Four-phonon collisions make 54% of the scattering of those that carry the heat.", "Half of the heat is carried by phonons below 33 cm⁻¹, and nine tenths below 238, in a spectrum that reaches 2553 and whose widest gap runs from 654 to 2531. Half is carried by free paths of over 0.89 nm, in modes that hold 4.8% of the heat capacity. Half is carried by phonons that are faster than 1.4 km/s, and half by those that live longer than 0.74 ps. These medians follow whichever modes still carry the heat, so more scattering can raise them.", "By frequency, in steps of 50 cm⁻¹ from zero, the shares of the heat are 64, 17, 7, 0, 4 and 4%, with 4% above 300. By branch, counted from the lowest at each wavevector, the first 6 carry 24, 18, 23, 5, 4 and 4%, and the other 12 together 21%.", "These are the 8 modes with the largest shares of the heat on this mesh of 2,178 wavevectors, each with its number of equivalent wavevectors, its frequency, speed and lifetime, and their joint share: branch 3 at q = (1/11, 0, 0), ×2, 12 cm⁻¹, 2.2 km/s, 16 ps, 2.0%; branch 3 at q = (1/11, 0, 1/11), ×4, 19 cm⁻¹, 2.7 km/s, 5.2 ps, 1.8%; branch 3 at q = (0, 1/9, 1/11), ×4, 18 cm⁻¹, 2.5 km/s, 4.8 ps, 1.5%; branch 3 at q = (0, 0, 1/11), ×2, 16 cm⁻¹, 3.1 km/s, 5.1 ps, 1.3%; branch 3 at q = (1/11, 1/9, 1/11), ×8, 23 cm⁻¹, 2.2 km/s, 2.8 ps, 1.2%; branch 2 at q = (0, 0, 1/11), ×2, 5 cm⁻¹, 1.1 km/s, 28 ps, 0.8%; branch 3 at q = (1/11, 1/9, 0), ×4, 20 cm⁻¹, 2.3 km/s, 3.0 ps, 0.8%; branch 3 at q = (0, 1/9, 0), ×2, 14 cm⁻¹, 2.3 km/s, 4.4 ps, 0.8%. The modes nearest Γ also stand for the longer waves that the mesh misses, so their shares, and those of the lowest frequencies, depend on the mesh. The four-phonon rates are sampled at random, so the lifetime and share of a mode that is scattered mostly that way can be far off.", "It would be 24% higher without four-phonon scattering, the same with one isotope of each element, and the same by relaxation times, which treat every collision as resisting the flow. Tunnelling between modes gives 88% of it, or 1.7 W/(m K), which is left out of the shares of the heat above. In grains of 100 nm, whose walls scatter every phonon, it is 1.91 W/(m K), or 99% as much. That includes 1.7 W/(m K) of tunnelling, which was calculated again with the walls' scattering added to the modes' widths. Of the heat in those grains, tunnelling aside, half is carried below 33 cm⁻¹ and nine tenths below 240, and the lowest three branches carry 64%. Tunnelling isn't calculated again for the mean values without four-phonon scattering and with one isotope of each element, but is held at 1.7 W/(m K).", "By the fitted force constants, the lowest optical mode at Γ is 59 cm⁻¹, with 84% of its kinetic energy on Ag and 16% on S; and the lowest mode of the waves that double the cell, at the zone-boundary point q = (0, 0, 1), is 20 cm⁻¹, moving the atoms mostly along b, with 73% of its kinetic energy on Ag and 27% on S. Under 40 cm⁻¹ the fit can be off by tens of cm⁻¹, and can hide a weak instability. A mode can be low because its atoms are heavy, so these shares needn't show which atom is held most loosely.", "At 600 K its phonons are strongly damped. Heat then also shifts their frequencies, which is left out, and can change the value by a third or more. The widths and the four-phonon share may be too high, and the conductivity too low, since the crystal has stiff bonds, with phonons up to 2553 cm⁻¹, and where such bonds swing, as in a molecular ion, this method can overstate four-phonon scattering. Hydrogen's zero-point motion is large, and its effect on the force constants is left out. In our test, r²SCAN gave LiH 1.5 times its measured conductivity, and NaH 3 times a pressed pellet's.", "A separate calculation of its harmonic spectrum, by frozen waves, found no imaginary mode at its own wavevectors.", "The remaining notes are on the crystal's structure and ground state.", "The crystal's relaxation moved far from the starting structure."]}, "run_times": {"this_property": ["Drawing of randomly displaced supercells: 2 s on 4 vCPUs (AMD EPYC).", "r²SCAN+rVV10 single point, 96 runs: from 4 s (30 atoms, 12 k-points) to 25 s (30 atoms, 48 k-points) on 16 vCPUs (Intel Xeon), summing to 12 min.", "r²SCAN+rVV10 single point, 152 runs: from 4 s (18 atoms, 18 k-points) to 21 s (24 atoms, 18 k-points) on 4 vCPUs, summing to 30 min.", "r²SCAN DFPT permittivity and Born charges with their ground state (6 atoms, 150 k-points, further k-points of its own for the field's response): 23 s on 16 vCPUs (Intel Xeon).", "phono3py and FourPhonon, phonon Boltzmann transport with three-phonon scattering and randomly sampled four-phonon processes, after a fit of force constants to given forces (6 atoms, 2,178 three-phonon q-points): 6.0 min on 16 vCPUs (Intel Xeon).", "Together these used 6.8 vCPU-hours."]}}